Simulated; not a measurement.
{"formula": "Li4GaRuO6", "space_group": "C2", "property": "band gap", "method": {"name": "HSE06, without phonons or spin–orbit coupling", "program": "dft", "known_error": "In our one test on a magnet of a 4d or 5d metal HSE06's gap was about 2 eV wider than the measured one, and in 44 magnetic insulators of 3d metals it missed by 0.7 eV on average."}, "notes": ["Whether the gap is direct is judged in the zone of the magnetic cell, which is twice as large as the crystal's primitive cell and folds its bands.", "Excitations within a partly filled d shell can absorb light far below this gap.", "The remaining notes are on the crystal's structure and ground state.", "r²SCAN can choose the wrong magnetic order, or give one to a crystal that really has none."], "caution": "The crystal's structure or ground state is in some doubt; see the notes after the results.", "values": {"band_gap_eV": 2.8, "gap_type": "indirect", "least_direct_gap_eV": 2.88}, "structure": {"cell": {"a": 5.069, "b": 8.759, "c": 5.072, "beta": 109.74}, "sites": [["Li", "2a", 0, 0, 0], ["Li", "2a", 0, 0.3201, 0], ["Li", "2a", 0, 0.6577, 0], ["Li", "2b", 0, 0.1596, 0.5], ["Ga", "2b", 0, 0.8262, 0.5], ["Ru", "2b", 0, 0.4922, 0.5], ["O", "4c", 0.2241, 0.6579, 0.7328], ["O", "4c", 0.2428, 0.4842, 0.2717], ["O", "4c", 0.2494, 0.8376, 0.2699]], "relaxed_in": "r²SCAN", "starting_structure": "a calculated one from the Open Quantum Materials Database"}, "ground_state": {"method": "r²SCAN", "program": "dft", "energy_above_hull_meV_per_atom": 12, "band_gap_eV": 1.46, "magnetic_order": "antiferromagnetic"}, "notes_on_the_results": {"notes": ["The remaining notes are on the crystal's structure and ground state.", "A non-collinear magnetic order, of which none was calculated, is likely to be lower.", "The ground state leaves out spin–orbit coupling, which is strong on Ru, and can change or remove the moments, and with them the order and any gap."]}, "run_times": {"this_property": ["HSE06 single point with band energies (24 atoms, 32 k-points, bands at 5 k-points, spin-polarised): 46 s on 16 vCPUs (Intel Xeon)."]}}